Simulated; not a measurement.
{"property": "hyperfine couplings of a paramagnetic defect, as ESR and ENDOR would see them", "host": "β-Si₃N₄", "formula": "Si3N4", "defect": "B on a site of Si next to Hf on a site of Si", "symbol": "B_Si–Hf_Si", "charge": 0, "spin_S": "1/2", "method": "Every coupling is calculated by DFT, and not measured, in the plane-wave PAW program VASP 6.6.1 (a patched build), with the tensors as in Szász, Hornos, Marsman and Gali (Phys. Rev. B 88, 075202). Each is under its method's name: the screened hybrid HSE06; DD-PBE0, an unscreened hybrid with a share of 1/ε∞ = 0.248 of exact exchange (with ε∞ from r²SCAN in our DFT code); the meta-GGA r²SCAN; or the GGA PBEsol. With less exact exchange a trapped carrier tends to spread further. The cell has 168 sites, on r²SCAN's lattice from our DFT code, with the Γ point alone, a cutoff of 400 eV and the PAW files B, Hf_sv, N and Si_GW. The starting structure and the spin came from an earlier search over sites, shapes and spins, in r²SCAN and HSE06 in our DFT code. HSE06 relaxed it at that spin, aiming at forces under 0.05 eV/Å. Each method was then made self-consistent at that one structure and spin, from HSE06's orbitals. The contact term includes VASP's perturbative term for the core's polarisation at B and N, which VASP finds with a GGA's potential in every method. It leaves out the frozen core's polarisation at Hf and Si. No quadrupole coupling is given for Hf, as the field gradient there depends too much on the PAW file or on spin–orbit coupling. The calculation is scalar-relativistic, with no spin–orbit coupling, and so has no g shift and no orbital term. It has no vibrations either. Nuclear spins, moments and abundances are from EasySpin's table, after Stone (IAEA INDC(NDS)-0658 and 0650).", "lab_check": "For nuclei other than transition-metal guests' own, the method passed its check against 73 measured couplings of 45 centres: HSE06's median error in a coupling's size was 7%, with 65 within 30%. DD-PBE0's was 7%, r²SCAN's 10% and PBEsol's 19%. HSE06's median error in 16 measured quadrupole couplings' sizes was 8%, and 58 of 71 centres had the point group of their source's model. Signs weren't checked, and many of the measured values were read from abstracts or from others' tables. Another 8 measured centres have no finished calculation.", "known_error": "In tests in HSE06 on a few centres, the largest coupling of the atom with the most spin changed by up to 7% in a cell twice as large (5 centres, in SiC, AlN, Si₃N₄ and HfO₂), by up to 3% with a higher cutoff and finer grids (9 centres), and by under 1% when relaxed further (10). In the first two of those tests, weaker couplings changed by up to 11% and 6%. All of those were at the Γ point. For five more centres in smaller cells of InGaZnO₄, In₂O₃ and ZnO, three of them at a mean-value point, the higher cutoff and finer grids changed none by over 4%. In narrower gaps the spin reaches further, and the errors are larger: for Se⁺ in Si, in PBEsol, 512 sites on a mesh changed the nearest Si's coupling by about 20%, and a weaker one by over a factor of two. Each PAW file was tested on a few small radicals or free ions, against all-electron X2C in PySCF in the same functional, with the coupling's operator by our own code. Each isotope below has VASP's error in a for the worst test with s-like spin, and for the worst with pure p or d spin, whose a comes from polarisation alone, where there was such a test. Those errors are percentages of the all-electron HSE06 value, and a positive one lies on the side away from zero. With p or d spin, much of r²SCAN's and PBEsol's difference from HSE06 in a is this error in the core's treatment, so b and the atoms' spins compare the functionals more fairly. The field gradients weren't tested in that way. Quadrupole couplings of B, Zn, Ga, Ge and In may be somewhat off. Searching 61 defects again, with three times the random moves, found a lower state at 7 of their 183 stable charges (4%).", "definitions": "Couplings are for H = S·A·I, with the state's whole spin S, and include the sign of the isotope's magnetic moment. The isotropic part a is the contact term. The axial part b is half of the dipolar principal value of largest size, so an axial tensor has a + 2b along its axis and a − b across it. At g = 2, 28.0 MHz splits a line by 1 mT. Vzz is the electric field gradient's principal value of largest size, and η is |Vxx − Vyy|/|Vzz|. In the methods other than HSE06, b and Vzz are from the principal values whose axes lie nearest to HSE06's. An atom's spin is the net spin, in electrons, of all the space that is nearer to it than to any other atom, so a vacancy's is shared among its neighbours. The parts by angular momentum are those within its PAW sphere, which misses much of a diffuse orbital and can take in some of a neighbour's. Places are in Å from the defect's middle. They and the axes are in the Cartesian frame of the primitive cell below. A small v is a vacancy.", "structure_in_HSE06": {"in_words": "One Hf lies on a 4-fold site of Si, with 5 N at 1.97 to 2.62 Å. One B lies on a 4-fold site of Si, with 4 N at 1.56 to 1.69 Å. Those two atoms are 2.92 Å apart.", "atoms_as_element_x_y_z_spin": ["Hf 0.49 -1.37 0.00 -0.01", "B -0.49 1.37 0.00 -0.01", "N -0.55 2.16 1.35 0.04", "N -0.55 2.16 -1.35 0.04", "N 0.90 0.63 0.00 0.70", "N -1.65 0.14 0.00 0.00", "N -0.22 -2.12 1.69 0.01", "N -0.22 -2.12 -1.69 0.01", "N 2.34 -2.23 0.00 0.00"]}, "spin_on_all_atoms_by_element": {"HSE06": {"B": -0.01, "Hf": -0.01, "N": 1.01, "Si": 0.01}, "DD-PBE0": {"B": -0.01, "Hf": -0.01, "N": 1.01, "Si": 0.01}, "r²SCAN": {"B": -0.01, "Hf": -0.01, "N": 1.02, "Si": 0.01}, "PBEsol": {"B": -0.01, "Hf": 0.0, "N": 0.99, "Si": 0.02}}, "isotopes": {"¹⁷⁷Hf": {"I": "7/2", "γ/2π_MHz/T": 1.728, "Q_barn": 3.37, "natural_abundance_percent": 18.6, "tests_on_radicals": {"with pure d spin": "none", "with s-like spin": {"all_electron_a_in_HSE06_MHz": 511, "VASP's_error_percent": {"HSE06": 10, "r²SCAN": 10, "PBEsol": 12}}, "VASP's_error_in_b_in_HSE06_percent": -7}}, "¹¹B": {"I": "3/2", "γ/2π_MHz/T": 13.663, "Q_barn": 0.04059, "natural_abundance_percent": 80.1, "tests_on_radicals": {"with s-like spin": {"all_electron_a_in_HSE06_MHz": 375, "VASP's_error_percent": {"HSE06": 1, "r²SCAN": 2, "PBEsol": 4}}, "with pure p spin": {"all_electron_a_in_HSE06_MHz": -22.0, "VASP's_error_percent": {"HSE06": 99, "r²SCAN": -81, "PBEsol": 5}}, "VASP's_error_in_b_in_HSE06_percent": 2}}, "¹⁴N": {"I": "1", "γ/2π_MHz/T": 3.078, "Q_barn": 0.02044, "natural_abundance_percent": 99.632, "tests_on_radicals": {"with s-like spin": {"all_electron_a_in_HSE06_MHz": 127, "VASP's_error_percent": {"HSE06": 2, "r²SCAN": 13, "PBEsol": 5}}, "with pure p spin": {"all_electron_a_in_HSE06_MHz": 26.2, "VASP's_error_percent": {"HSE06": 6, "r²SCAN": 67, "PBEsol": 22}}, "VASP's_error_in_b_in_HSE06_percent": 3}}, "²⁹Si": {"I": "1/2", "γ/2π_MHz/T": -8.465, "natural_abundance_percent": 4.6832, "tests_on_radicals": {"with s-like spin": {"all_electron_a_in_HSE06_MHz": -416, "VASP's_error_percent": {"HSE06": 1, "r²SCAN": -5, "PBEsol": 2}}, "with pure p spin": {"all_electron_a_in_HSE06_MHz": -145, "VASP's_error_percent": {"HSE06": 3, "r²SCAN": -15, "PBEsol": 8}}, "VASP's_error_in_b_in_HSE06_percent": -1}}}, "about_the_shells": "No symmetry was imposed on the runs. The approximate point group has those of the crystal's operations that keep the nearby atoms within 0.07 Å (0.2 Å in a flexible network, if its bonds match), and the main spins and their couplings within 15%, in HSE06 or on a mesh if one was run. Spins and tensors are averaged over it, since the supercell and its k-point often have less symmetry than the defect. Where they split like nuclei by more than that, the group found is too low. A shell is the nuclei of one element that lie about as far from the defect's middle and whose principal values match within about 5% of the largest, by symmetry or by chance. Its values are their mean, and its place, neighbours and axis are those of one of them. Only the defect's own atoms, those with the most spin and the most strongly coupled are given, and none that lies nearly as close to the defect's image in the next cell. The values are for one frozen structure, whose spin can be gathered on fewer atoms than ESR finds. A real centre that hops or tunnels between like distortions shows their average, and one on another of the host's sites may differ.", "approximate_point_group": "Cs", "shells": [{"nucleus": "¹⁷⁷Hf", "count": 1, "role": "the defect's own", "place_Å": "0.49 -1.37 0.00", "from_the_nearest_atom_with_the_most_spin_Å": 2.04, "neighbours": "5 N at 1.97 to 2.62 Å", "spin_on_each_atom": {"HSE06": -0.009, "DD-PBE0": -0.008, "r²SCAN": -0.009, "PBEsol": -0.004}, "spin_in_its_sphere_in_HSE06": {"s": -0.001, "p": 0.002, "d": -0.014}, "isotropic_a_MHz": {"HSE06": -25.6, "DD-PBE0": -25.7, "r²SCAN": -23.8, "PBEsol": -18.1}, "axial_b_MHz": {"HSE06": 4.76, "DD-PBE0": 4.79, "r²SCAN": 4.39, "PBEsol": 3.88}, "principal_values_in_HSE06_MHz": [-30.8, -29.9, -16.1], "axis_of_b_in_HSE06": "0.00 0.00 1.00"}, {"nucleus": "¹¹B", "count": 1, "role": "the defect's own", "place_Å": "-0.49 1.37 0.00", "from_the_nearest_atom_with_the_most_spin_Å": 1.59, "neighbours": "4 N at 1.56 to 1.69 Å", "spin_on_each_atom": {"HSE06": -0.011, "DD-PBE0": -0.011, "r²SCAN": -0.013, "PBEsol": -0.006}, "spin_in_its_sphere_in_HSE06": {"s": -0.004, "p": -0.013}, "isotropic_a_MHz": {"HSE06": -17.7, "DD-PBE0": -17.7, "r²SCAN": -19.5, "PBEsol": -11.8}, "core's_part_of_a_in_HSE06_MHz": 1.91, "axial_b_MHz": {"HSE06": 2.07, "DD-PBE0": 2.09, "r²SCAN": 1.74, "PBEsol": 1.38}, "principal_values_in_HSE06_MHz": [-20.6, -19.0, -13.5], "axis_of_b_in_HSE06": "0.87 -0.49 0.00", "quadrupole_coupling_eQVzz/h_MHz": {"HSE06": -0.84, "DD-PBE0": -0.84, "r²SCAN": -0.81, "PBEsol": -0.66}, "η_in_HSE06": 0.41}, {"nucleus": "¹⁴N", "count": 1, "role": "the one with the most spin in HSE06", "place_Å": "0.90 0.63 0.00", "neighbours": "1 B at 1.59 Å, 1 Si at 1.76 Å and 1 Hf at 2.04 Å", "spin_on_each_atom": {"HSE06": 0.702, "DD-PBE0": 0.704, "r²SCAN": 0.646, "PBEsol": 0.503}, "spin_in_its_sphere_in_HSE06": {"s": 0.018, "p": 0.47}, "isotropic_a_MHz": {"HSE06": 25.6, "DD-PBE0": 25.1, "r²SCAN": 43.4, "PBEsol": 13.8}, "core's_part_of_a_in_HSE06_MHz": -34.6, "axial_b_MHz": {"HSE06": 34.6, "DD-PBE0": 34.7, "r²SCAN": 32.5, "PBEsol": 24.7}, "principal_values_in_HSE06_MHz": [94.8, -9.26, -8.7], "axis_of_b_in_HSE06": "0.00 0.00 1.00", "quadrupole_coupling_eQVzz/h_MHz": {"HSE06": 4.42, "DD-PBE0": 4.45, "r²SCAN": 3.94, "PBEsol": 2.81}, "η_in_HSE06": 0.81}, {"nucleus": "²⁹Si", "count": 1, "place_Å": "2.61 1.04 0.01", "from_the_nearest_atom_with_the_most_spin_Å": 1.76, "neighbours": "4 N at 1.69 to 1.76 Å", "spin_on_each_atom": {"HSE06": 0.007, "DD-PBE0": 0.007, "r²SCAN": 0.004, "PBEsol": 0.008}, "spin_in_its_sphere_in_HSE06": {"s": -0.003, "p": -0.006, "d": 0.007}, "isotropic_a_MHz": {"HSE06": 23.8, "DD-PBE0": 23.8, "r²SCAN": 22.6, "PBEsol": 15.4}, "axial_b_MHz": {"HSE06": 0.4, "DD-PBE0": 0.41, "r²SCAN": 0.4, "PBEsol": 0.45}, "principal_values_in_HSE06_MHz": [24.6, 23.6, 23.2], "axis_of_b_in_HSE06": "0.25 0.97 0.00"}, {"nucleus": "¹⁴N", "count": 2, "place_Å": "0.92 0.16 -2.78", "from_the_nearest_atom_with_the_most_spin_Å": 2.82, "neighbours": "3 Si at 1.75 to 1.76 Å", "spin_on_each_atom": {"HSE06": 0.078, "DD-PBE0": 0.077, "r²SCAN": 0.083, "PBEsol": 0.083}, "spin_in_its_sphere_in_HSE06": {"s": 0.003, "p": 0.058}, "isotropic_a_MHz": {"HSE06": 6.27, "DD-PBE0": 6.2, "r²SCAN": 7.7, "PBEsol": 4.26}, "core's_part_of_a_in_HSE06_MHz": -4.36, "axial_b_MHz": {"HSE06": 4.52, "DD-PBE0": 4.48, "r²SCAN": 4.75, "PBEsol": 4.38}, "principal_values_in_HSE06_MHz": [15.3, 1.77, 1.74], "axis_of_b_in_HSE06": "0.02 -0.04 1.00", "quadrupole_coupling_eQVzz/h_MHz": {"HSE06": -1.38, "DD-PBE0": -1.39, "r²SCAN": -1.34, "PBEsol": -1.28}, "η_in_HSE06": 0.17}, {"nucleus": "¹⁴N", "count": 2, "place_Å": "-0.55 2.16 1.35", "from_the_nearest_atom_with_the_most_spin_Å": 2.5, "neighbours": "1 B at 1.56 Å and 2 Si at 1.73 to 1.74 Å", "spin_on_each_atom": {"HSE06": 0.045, "DD-PBE0": 0.045, "r²SCAN": 0.053, "PBEsol": 0.063}, "spin_in_its_sphere_in_HSE06": {"s": 0.002, "p": 0.034}, "isotropic_a_MHz": {"HSE06": 4.84, "DD-PBE0": 4.85, "r²SCAN": 5.43, "PBEsol": 3.13}, "core's_part_of_a_in_HSE06_MHz": -2.47, "axial_b_MHz": {"HSE06": 2.68, "DD-PBE0": 2.67, "r²SCAN": 3.07, "PBEsol": 3.37}, "principal_values_in_HSE06_MHz": [10.2, 2.19, 2.12], "axis_of_b_in_HSE06": "0.79 -0.33 -0.51", "quadrupole_coupling_eQVzz/h_MHz": {"HSE06": -2.45, "DD-PBE0": -2.46, "r²SCAN": -2.31, "PBEsol": -2.09}, "η_in_HSE06": 0.38}, {"nucleus": "²⁹Si", "count": 2, "place_Å": "-0.47 1.24 -2.82", "from_the_nearest_atom_with_the_most_spin_Å": 3.2, "neighbours": "4 N at 1.73 to 1.76 Å", "spin_on_each_atom": {"HSE06": 0.0, "DD-PBE0": 0.0, "r²SCAN": 0.001, "PBEsol": 0.002}, "spin_in_its_sphere_in_HSE06": {"s": -0.001, "p": -0.001, "d": 0.001}, "isotropic_a_MHz": {"HSE06": 4.89, "DD-PBE0": 4.85, "r²SCAN": 5.61, "PBEsol": 5.11}, "axial_b_MHz": {"HSE06": -0.6, "DD-PBE0": -0.6, "r²SCAN": -0.6, "PBEsol": -0.48}, "principal_values_in_HSE06_MHz": [5.59, 5.4, 3.69], "axis_of_b_in_HSE06": "0.60 -0.26 0.76"}, {"nucleus": "²⁹Si", "count": 2, "place_Å": "2.52 0.88 -2.88", "from_the_nearest_atom_with_the_most_spin_Å": 3.31, "neighbours": "4 N at 1.73 to 1.75 Å", "spin_on_each_atom": {"HSE06": 0.0, "DD-PBE0": 0.0, "r²SCAN": 0.0, "PBEsol": 0.001}, "spin_in_its_sphere_in_HSE06": {"p": -0.001, "d": 0.001}, "isotropic_a_MHz": {"HSE06": 3.63, "DD-PBE0": 3.6, "r²SCAN": 4.04, "PBEsol": 3.55}, "axial_b_MHz": {"HSE06": -0.43, "DD-PBE0": -0.43, "r²SCAN": -0.41, "PBEsol": -0.31}, "principal_values_in_HSE06_MHz": [4.12, 4.0, 2.78], "axis_of_b_in_HSE06": "-0.45 -0.18 0.88"}], "agreement_between_methods": {"about": "Each is against HSE06. The overlap is 1 − Σ|s − s′|/Σ(|s| + |s′|) over all atoms, and is 1 where their spins are the same. The counts and the mean are over the shells above that have a principal value of 5 MHz or more in HSE06, and the mean is of the changes' sizes, in the principal value whose axis lies nearest to that of HSE06's largest. DD-PBE0 has nearly HSE06's share of exact exchange in this host, so their agreement is little test.", "DD-PBE0": {"overlap_of_the_atoms'_spins": 1.0, "shells_with_the_same_sign_of_a": "7 of 7", "same_strongest_shell": true, "mean_change_in_the_largest_principal_value_percent": 0}, "r²SCAN": {"overlap_of_the_atoms'_spins": 0.94, "shells_with_the_same_sign_of_a": "7 of 7", "same_strongest_shell": true, "mean_change_in_the_largest_principal_value_percent": 10}, "PBEsol": {"overlap_of_the_atoms'_spins": 0.81, "shells_with_the_same_sign_of_a": "7 of 7", "same_strongest_shell": true, "mean_change_in_the_largest_principal_value_percent": 21}}, "host_crystal": {"space_group": "P6_3/m", "primitive_cell_Å": ["0.0000 0.0000 -2.9061", "3.8027 -6.5865 0.0000", "-7.6055 0.0000 0.0000"], "supercell_matrix": [[0, 2, 1], [0, 1, -1], [-4, -1, 0]], "nearest_image_Å": 13.2}, "run_times": ["a rough start in PBEsol or PBEsol+U, an HSE06 relaxation, and the couplings in HSE06 and then in the three other methods, in VASP (168 atoms): 4,728 s on 16 vCPUs (AMD EPYC)."]}